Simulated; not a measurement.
{"material": "anatase TiO₂ with 1 Mg for Ti and 1 W for Ti in 8 formula units, in the lowest arrangement found, stress-free", "wanted": "its permittivity, soft modes and gap, as a capacitor's dielectric", "series": ["anatase TiO₂ with 1 Mg for Ti in 8 formula units, made neutral, in the lowest arrangement found, stress-free: what makes it neutral changes", "anatase TiO₂ with n times 1 Mg for Ti and 1 W for Ti, in the lowest arrangement found, stress-free: the share changes", "anatase TiO₂ with 1 M for Ti and 1 W for Ti in 8 formula units, in the lowest arrangement found, stress-free: M changes"], "method": "Plane-wave PAW DFT in VASP 6.6.1 (a patched build, r10), at 0 K and without spin, in a neutral periodic cell, Ti₆MgWO₁₆. It has a cutoff of 600 eV, mostly the GW potentials, a correction for Pulay stress, and 8 k-points, moved a quarter of a step off Γ. The learned potential PET-MAD relaxed all 3 distinct arrangements of the added and missing atoms. It then searched for distortions from 40 shaken starts, and PBEsol relaxed its lowest minimum. As the cell repeats, its added Mg and W atoms form endless sheets of sites under 4 Å apart. Each functional relaxed the atoms and the lattice itself, and went on downhill wherever a vibration at Γ was unstable, alone or with a strain, whose stiffness was taken from the learned potential. So only distortions with this cell's period were tried. Force constants are by central differences: along all 69 directions in PBEsol, and along the soft and polar ones (16 in r²SCAN+rVV10 and 16 in the LDA) in the others, with PBEsol's between the rest. Optical permittivities and Born charges are by perturbation theory, which VASP doesn't have for meta-GGAs. So each permittivity that is labelled r²SCAN+rVV10 has that functional's structure and forces, but PBEsol's optical part and Born charges on that structure. For fields of 1 MV/cm, the atoms are relaxed at fixed strain under the field's forces on their zero-field Born charges, with the symmetry that the field leaves. Gaps are on a finer mesh through Γ. A hybrid's is for the r²SCAN+rVV10 structure, as PBEsol's gap there plus the hybrid's change from it on a coarse mesh. The dielectric-dependent hybrid is PBE0 with its share of exact exchange set to 1 over PBEsol's mean optical permittivity there.", "definitions": "Permittivities are relative and at fixed strain, for one domain with classical ions at 0 K, and have no part from moving walls, hopping defects or carriers. a, b and c are the conventional axes of the ideal anatase structure, as this cell deforms them. Where it shears them, values along a, b and c are along the three perpendicular directions that lie nearest to them. A mean is a third of the trace. A numerical range is for every force constant being 0.1 eV/Å² stiffer or softer, and a permittivity is given as over a value where a direction that carries a dipole is too flat to resolve. The permittivity between two fields is the change in electric displacement over the change in field, each applied to the relaxed cell. An axis's soft mode is the lowest transverse vibration that gives at least a tenth of the ions' permittivity along it, or else the one that gives most. Where several give about a tenth, a slight change in the forces can change which that is. A negative frequency is an imaginary one. A polar distortion is one that allows a polarisation which the ions on their ideal sites wouldn't, and may be only a dopant's off-centring. Shifts are from the nearest ideal sites, less the anions' mean shift. Their polarisation has no part from the electrons, and includes that of the atoms that move around a dopant or vacancy, which isn't ferroelectricity. Space groups hold within 0.012 Å, and coordinations are Hoppe's effective ones. A cell's framework is the bonds of the cations on Ti's sites, up to 1.3 times each one's mean length. The cell counts as its phase while it keeps most of the ideal framework's bonds, gains few others, and keeps roughly its shape, so it may be tilted, distorted, or rebuilt around a dopant.", "known_errors": ["Against measurements, where the first method is judged by marks that were set beforehand. In these checks alone, a cell with any polar distortion counts as having a 1/ε of 0, since none of the measured crystals is ferroelectric.", "1/ε of rutile, anatase, SnO₂ and GeO₂ at room temperature, in r²SCAN+rVV10, PBEsol and the LDA: 7 values are off by a mean 27%, 31% and 21%, or with signs −23%, −31% and −19% (mark 20%). That misses.", "1/ε of rutile, titanates and BaZrO₃ under 50 K, in r²SCAN+rVV10, PBEsol and the LDA: 6 values are off by a mean 32%, 49% and 31%, or with signs −27%, −49% and −2.7% (mark 20%). That misses.", "1/ε between undoped oxides or their axes, in r²SCAN+rVV10, PBEsol and the LDA: 20 changes are off by 23%, 24% and 26% of their mean size (mark 50%); the sign is right in 20, 20 and 20 of 20 (mark 80%). That passes. Scored again afterwards, with each polar cell's own permittivity: 20 changes are off by 24%, 26% and 26% of their mean size; the sign is right in 20, 19 and 20 of 20.", "1/ε with doping or alloying, in rutile, perovskites and MgO, where Al in rutile has only a sign, in r²SCAN+rVV10, PBEsol and the LDA: 7 changes are off by 132%, 122% and 136% of their mean size (mark 50%); the sign is right in 8, 5 and 7 of 10 (mark 80%). That misses. Scored again afterwards, with each polar cell's own permittivity: 7 changes are off by 62%, 72% and 63% of their mean size; the sign is right in 8, 6 and 7 of 10.", "SrTiO₃'s permittivity between ±1 MV/cm at room temperature, from a fit that is probably extrapolated, and which of two directions in rutile a field lowers more, in r²SCAN+rVV10, PBEsol and the LDA: 1 value is off by 39%, 54% and 17%, or with signs 39%, 54% and 17% (mark 30%); the sign is right in 1, 1 and 1 of 1 (mark 100%). That misses.", "Undoped oxides' soft modes at room temperature, in r²SCAN+rVV10, PBEsol and the LDA: 11 values are off by a mean 17%, 27% and 15%, or with signs −14%, −27% and −9% (mark 15%). That misses.", "Undoped oxides' lattice constants at room temperature, in r²SCAN+rVV10, PBEsol and the LDA: 12 values are off by a mean 0.2%, 0.3% and 1.2%, or with signs −0.2%, −0.3% and −1.2% (mark 0.5%). That passes.", "Undoped oxides' optical permittivity, which for the first method is PBEsol's on its structure, in r²SCAN+rVV10, PBEsol and the LDA: 7 values are off by a mean 15%, 16% and 15%, or with signs 15%, 16% and 15% (mark 10%). That misses.", "Undoped oxides' gaps, mostly optical ones, in HSE06, the dielectric-dependent hybrid, r²SCAN+rVV10, PBEsol and the LDA: 18 values are off by a mean 8%, 6%, 29%, 42% and 40%, or with signs −2.6%, 3.0%, −29%, −42% and −40% (mark 10%); 11 changes are off by 38%, 20%, 38%, 48% and 43% of their mean size (mark 50%); the sign is right in 10, 11, 10, 9 and 10 of 11 (mark 80%). That passes.", "A ferroelectric cell's permittivity is that of one frozen domain. So a dopant or strain that makes it more polar can lower it here, and yet raise it at room temperature, by bringing the Curie point nearer. No such permittivity has a check against measurements.", "A finer k-mesh moved a soft mode's force constant by up to 0.1 eV/Å² in rutile, anatase and SrTiO₃, which is about 3% of a permittivity of 100, and 30% of one of 1,000. Equivalent axes can differ by as much. Four cases were repeated whole on finer meshes, which moved their gaps by under 1%.", "In the first 63 repeats in Quantum ESPRESSO, with other potentials, PBEsol's 1/ε differed by a median 3%. Soft crystals differed more: KTaO₃'s permittivity was about 330 here and 2,500 there, and BaO's 109 and 75.", "A doped cell is one arrangement, and not an average over them. So the arrangement, and the cell's shape, can decide the sign of a change, and of a trend with the share.", "The learned potential slightly favours polar forms. Of the first 135 cells that were searched again from another seed, two ended lower, by 1 and 4 meV per formula unit. "], "static_permittivity_along_a_b_c": {"r²SCAN+rVV10": [47.4, 47.4, 22.6], "PBEsol": [52.9, 52.9, 23.5], "LDA": [43.3, 43.3, 22.1]}, "mean_static_permittivity": {"r²SCAN+rVV10": 39.1, "PBEsol": 43.1, "LDA": 36.3}, "optical_permittivity_along_a_b_c": {"PBEsol on the r²SCAN+rVV10 structure": [6.22, 6.22, 5.77], "PBEsol": [6.21, 6.21, 5.76], "LDA": [6.24, 6.24, 5.77]}, "along b (the most polarisable axis in PBEsol)": {"static_permittivity's_numerical_range": {"r²SCAN+rVV10": [46.7, 48.2], "PBEsol": [51.9, 54.0], "LDA": [42.7, 44.0]}, "permittivity_between_fields_of_±1_MV_per_cm": {"r²SCAN+rVV10": 47.1, "PBEsol": 52.3, "LDA": 43.1}, "polarisation_gained_in_each_field_uC_per_cm2": {"r²SCAN+rVV10": [4.08, 4.08], "PBEsol": [4.54, 4.54], "LDA": [3.73, 3.73]}, "energy_stored_in_each_field_J_per_cm3": {"r²SCAN+rVV10": [2.02, 2.02], "PBEsol": [2.26, 2.26], "LDA": [1.85, 1.85]}}, "soft_mode_along_a_b_c_per_cm": {"r²SCAN+rVV10": [215, 215, 351], "PBEsol": [112, 112, 338], "LDA": [219, 219, 355]}, "its_share_of_the_ions'_permittivity": {"r²SCAN+rVV10": [0.27, 0.27, 0.88], "PBEsol": [0.11, 0.11, 0.84], "LDA": [0.19, 0.19, 0.63]}, "the_cell's_lowest_and_highest_optical_vibration_per_cm": {"PBEsol": [66, 859]}, "gap_eV": {"r²SCAN+rVV10": 2.57, "PBEsol": 2.16, "LDA": 2.15, "HSE06": 3.71, "dielectric-dependent hybrid": 3.66}, "dielectric-dependent_hybrid's_share_of_exact_exchange": 0.165, "space_group": {"r²SCAN+rVV10": "P-42m", "PBEsol": "P-42m", "LDA": "P-42m"}, "a_b_c_A": {"r²SCAN+rVV10": [3.782, 3.782, 9.644], "PBEsol": [3.779, 3.779, 9.691], "LDA": [3.75, 3.75, 9.603]}, "angles_deg": {"r²SCAN+rVV10": [90.0, 90.0, 90.0], "PBEsol": [90.0, 90.0, 90.0], "LDA": [90.0, 90.0, 90.0]}, "volume_per_formula_unit_A3": {"r²SCAN+rVV10": 34.49, "PBEsol": 34.6, "LDA": 33.77}, "mean_polar_shift_of_Ti_along_a_b_c_A": {"r²SCAN+rVV10": [0.0, 0.0, 0.0], "PBEsol": [0.0, 0.0, 0.0], "LDA": [0.0, 0.0, 0.0]}, "what_explains_them_in_r²SCAN+rVV10": {"by_element": {"Ti": {"mean_bond_A": 1.945, "shortest_bond_A": 1.865, "coordination": 5.9, "largest_shift_A": 0.08, "mean_PBEsol_born_charge_along_a_b_c_e": [6.6, 6.6, 5.43]}, "Mg": {"mean_bond_A": 2.034, "shortest_bond_A": 2.015, "coordination": 6.0, "largest_shift_A": 0.0, "mean_PBEsol_born_charge_along_a_b_c_e": [2.64, 2.64, 2.41]}, "W": {"mean_bond_A": 1.905, "shortest_bond_A": 1.875, "coordination": 5.8, "largest_shift_A": 0.0, "mean_PBEsol_born_charge_along_a_b_c_e": [5.93, 5.93, 7.55]}, "O": {"largest_shift_A": 0.09, "mean_PBEsol_born_charge_along_a_b_c_e": [-3.01, -3.01, -2.66]}}, "framework's_bonds": {"ideal": 48, "lost": 0, "new": 0}, "valence_edge": {"over_the_mean_potential_at_the_oxygen_cores_eV": 122.35, "elements'_shares": {"O": 0.97}}, "conduction_edge": {"over_the_mean_potential_at_the_oxygen_cores_eV": 124.92, "elements'_shares": {"Ti": 0.98}}}, "changes": {"from": "anatase TiO₂, stress-free", "1000 over the mean static permittivity": {"r²SCAN+rVV10": 4.6, "PBEsol": 3.9, "LDA": 5.2, "methods_agree_on_the_sign": "yes"}, "the permittivity between fields of ±1 MV/cm along the most polarisable axis": {"r²SCAN+rVV10": -10.2, "PBEsol": -10.3, "LDA": -10.0, "methods_agree_on_the_sign": "yes"}, "the gap, in eV": {"r²SCAN+rVV10": 0.02, "PBEsol": 0.02, "LDA": 0.04, "HSE06": 0.02, "dielectric-dependent hybrid": 0.16, "methods_agree_on_the_sign": "too close to tell"}}, "r²SCAN+rVV10_structure": {"cell_A": [[3.782, 3.782, 0.0], [3.782, -3.782, 0.0], [0.0, 0.0, -9.644]], "fractional_positions": {"Ti": "0.0000 0.5000 0.5000; 0.5000 0.0000 0.5000; 0.2415 0.2415 0.2547; 0.2415 0.7585 0.7453; 0.7585 0.2415 0.7453; 0.7585 0.7585 0.2547", "Mg": "0.0000 0.0000 0.0000", "W": "0.5000 0.5000 0.0000", "O": "0.0000 0.5000 0.2949; 0.0000 0.5000 0.7051; 0.0000 0.0000 0.7842; 0.5000 0.0000 0.2949; 0.2596 0.2596 0.0471; 0.2502 0.2502 0.4590; 0.5000 0.0000 0.7051; 0.0000 0.0000 0.2158; 0.2502 0.7498 0.5410; 0.2596 0.7404 0.9529; 0.5000 0.5000 0.7929; 0.7498 0.2502 0.5410; 0.7404 0.7404 0.0471; 0.7498 0.7498 0.4590; 0.7404 0.2596 0.9529; 0.5000 0.5000 0.2071"}}, "run_times": ["a search with the learned potential PET-MAD (24 atoms): 126 s on 16 vCPUs (AMD EPYC).", "PBEsol relaxation in VASP, 2 runs (24 atoms): 183 to 200 s each on 16 vCPUs (AMD EPYC).", "PBEsol forces on displaced atoms in VASP (24 atoms): 1,042 s on 16 vCPUs (AMD EPYC).", "r²SCAN+rVV10 relaxation in VASP (24 atoms): 764 s on 16 vCPUs (Intel Xeon).", "PBEsol permittivity and Born charges by perturbation theory in VASP, 2 runs (24 atoms): 701 to 1,537 s each on 16 vCPUs (AMD EPYC, Intel Xeon).", "r²SCAN+rVV10 forces on displaced atoms in VASP, 2 runs (24 atoms): 584 to 2,323 s each on 16 vCPUs (AMD EPYC).", "r²SCAN+rVV10 relaxation under constant forces in VASP (24 atoms): 813 s on 16 vCPUs (AMD EPYC).", "r²SCAN+rVV10 levels on a fine mesh in VASP (24 atoms): 429 s on 16 vCPUs (Intel Xeon).", "PBEsol relaxation under constant forces in VASP (24 atoms): 193 s on 16 vCPUs (AMD EPYC).", "PBEsol levels on a fine mesh in VASP, 2 runs (24 atoms): 233 to 470 s each on 16 vCPUs (AMD EPYC, Intel Xeon).", "LDA relaxation in VASP (24 atoms): 186 s on 16 vCPUs (Intel Xeon).", "LDA forces on displaced atoms in VASP, 2 runs (24 atoms): 105 to 266 s each on 16 vCPUs (AMD EPYC, Intel Xeon).", "LDA permittivity and Born charges by perturbation theory in VASP (24 atoms): 704 s on 16 vCPUs (AMD EPYC).", "LDA relaxation under constant forces in VASP (24 atoms): 149 s on 16 vCPUs (AMD EPYC).", "LDA levels on a fine mesh in VASP (24 atoms): 415 s on 16 vCPUs (AMD EPYC).", "HSE06 single point in VASP (24 atoms): 897 s on 32 vCPUs (Intel Xeon).", "dielectric-dependent hybrid single point in VASP (24 atoms): 421 s on 32 vCPUs (Intel Xeon)."]}